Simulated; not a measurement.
{"formula": "BeZnGe2As4", "space_group": "I-4", "property": "elastic stiffness", "method": {"name": "r²SCAN, from the stresses under strains of about 1% with the atoms relaxed, at 0 K", "program": "dft", "known_error": "In our tests of r²SCAN on semiconductors and insulators without moments, the bulk modulus was typically 6% from the measured one (167 crystals), and the shear modulus 4%, mostly too high (57)."}, "notes": ["The constants are the independent ones, in Voigt's notation, with x along a and y in the plane of a and b.", "The first three moduli are a polycrystal's, as Hill's means of Reuss's and Voigt's bounds, and they give the sound speeds and the Debye temperature. The hydrostatic bulk modulus is a single crystal's, in the limit of zero pressure. The minimum conductivity is Cahill's estimate of what vibrations alone would carry in the same solid fully disordered, at high temperature, and isn't the crystal's.", "An elastically stable crystal can still have unstable vibrations."], "values": {"bulk_modulus_GPa": 73.3, "shear_modulus_GPa": 50.6, "young_modulus_GPa": 123, "poisson_ratio": 0.22, "elastically_stable": true, "elastic_constants_GPa": {"C11": 121, "C12": 49.3, "C13": 49.0, "C33": 123, "C44": 63.3, "C66": 62.9, "C16": -0.3}, "density_g_per_cm3": 5.1, "hydrostatic_bulk_modulus_GPa": 73.3, "bulk_modulus_bounds_GPa": [73.3, 73.3], "shear_modulus_bounds_GPa": [48.7, 52.4], "universal_anisotropy_index": 0.38, "bulk_over_shear_modulus": 1.45, "young_moduli_along_x_y_z_GPa": [92.5, 92.5, 95.1], "linear_compressibilities_along_x_y_z_per_TPa": [4.59, 4.59, 4.46], "longitudinal_sound_speed_km_per_s": 5.25, "transverse_sound_speed_km_per_s": 3.15, "mean_sound_speed_km_per_s": 3.48, "debye_temperature_K": 375, "minimum_lattice_thermal_conductivity_W_per_m_K": 0.84}, "structure": {"cell": {"a": 5.53, "c": 11.049}, "sites": [["Be", "2a", 0, 0, 0], ["Zn", "2c", 0, 0.5, 0.25], ["Ge", "2b", 0, 0, 0.5], ["Ge", "2d", 0, 0.5, 0.75], ["As", "8g", 0.2363, 0.2369, 0.12]], "relaxed_in": "r²SCAN", "starting_structure": "a calculated one from the Open Quantum Materials Database"}, "ground_state": {"method": "r²SCAN", "program": "dft", "energy_above_hull_meV_per_atom": 9, "magnetic_order": "none"}, "notes_on_the_results": {"notes": ["The remaining notes are on the crystal's structure and ground state.", "At its size, the gap in r²SCAN is typically 20 to 40% too narrow, by our tests, and can be under half the real one."]}, "run_times": {"this_property": ["r²SCAN relaxation in a fixed cell for the elastic constants, 4 runs (8 atoms, 128 k-points, 4 steps): 11 to 17 s each on 16 vCPUs (AMD EPYC), summing to 57 s."]}}